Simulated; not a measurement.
{"formula": "PtV2Te6", "space_group": "C2/m", "property": "orbital make-up of the electronic states", "method": {"name": "r²SCAN+rVV10, with Löwdin's projections of the states", "program": "our DFT code", "known_error": "In our tests on 61 crystals, our DFT code and VASP agreed within 0.05 eV on a centre and 1 point on a share nine times in ten, but another choice of orbitals often changes a share by 10 to 60% of itself, and typically moves a centre by 0.1 eV, or by 0.3 for an early metal's d and 0.7 for a metal's p."}, "notes": ["Our DFT code projects the states on free atoms' orbitals, made orthogonal by Löwdin's method, and our own script averages over energy, so counts and shares are approximate.", "A shell's centre is the mean energy of the middle 80% of its filled states, over all its element's atoms, and its marks are the means around their 10% and 90% points. Its count includes its share of the bonds, so a formally empty shell has one too.", "Energies are from the Fermi level, and states are counted down to −12 eV, or −17 for V 3d, Te 5s and Te 5p. A shell may have gaps between its marks, so its centre is a mean and needn't be a level. Weight in a distant band can pull a mark far out, and the centre too.", "Densities of states are of both spins, and are converged to about 5%, except beside narrow peaks and in dips. Those at the Fermi level are averaged over about 0.1 eV, so beside a steep edge they take in its tail.", "The rest of the states lies in shells that aren't named, such as most elements' outer s, or in no orbital, as between the atoms. Most metals' empty p shells aren't projected on, so their neighbours' counts and shares take in part of that weight.", "These states are calculated without spin–orbit coupling, which would split Pt 5d and Te 5p.", "The remaining notes are on the crystal's structure and ground state.", "r²SCAN+rVV10 can give a metal moments that are too large, or that the real one lacks, and can choose the wrong order."], "values": {"filled_shells": {"Pt 5d": {"electrons_per_atom": 8.9, "centre_eV": -3.96, "lower_mark_eV": -5.6, "upper_mark_eV": -1.9}, "V 3d": {"electrons_per_atom": 3.9, "centre_eV": -1.45, "lower_mark_eV": -4.1, "upper_mark_eV": -0.2}, "Te 5s": {"electrons_per_atom": 1.9, "centre_eV": -11.24, "lower_mark_eV": -12.3, "upper_mark_eV": -7.6}, "Te 5p": {"electrons_per_atom": 4.2, "centre_eV": -2.83, "lower_mark_eV": -5.2, "upper_mark_eV": -0.8}}, "states_at_the_fermi_level_per_eV_per_atom": 0.61, "mean_states_per_eV_per_atom_in_ranges_from_the_fermi_level": {"−1.5 to 0 eV": 0.85, "−0.3 to 0 eV": 0.71, "0 to 0.3 eV": 0.4, "0 to 1.5 eV": 0.46}, "shares_at_the_fermi_level_percent": {"V 3d": 57, "Te 5p": 38, "Pt 5d": 2, "Te 5s": 1, "the rest": 3}, "states_at_the_fermi_level_per_eV_per_atom_of_its_element": {"Pt 5d": 0.093, "V 3d": 1.57, "Te 5s": 0.009, "Te 5p": 0.35}}, "structure": {"cell": {"a": 13.852, "b": 3.867, "c": 9.032, "beta": 104.07}, "sites": [["Pt", "2a", 0, 0, 0], ["V", "4i", 0.3151, 0, 0.6381], ["Te", "4i", 0.0398, 0, 0.3079], ["Te", "4i", 0.3196, 0, 0.3468], ["Te", "4i", 0.3617, 0, 0.9526]], "relaxed_in": "r²SCAN+rVV10", "starting_structure": "a calculated one from the Alexandria database"}, "ground_state": {"method": "r²SCAN+rVV10", "program": "our DFT code", "energy_above_hull_meV_per_atom": 67, "magnetic_order": "antiferromagnetic"}, "notes_on_the_results": {"notes": ["Within 1.5 eV of the Fermi level the density of states, per eV and atom and averaged over about 0.1 eV, is highest (0.99) at −1.35 eV. Within 1.5 eV of the Fermi level it is lowest (0.11) at +0.65 eV."]}, "run_times": {"this_property": ["Our DFT code, r²SCAN+rVV10 single point with density of states (18 atoms, 10×10×10 k-mesh, 18×18×18 k-mesh for the density of states, spin-polarised): 8.1 min on 32 vCPUs (AMD EPYC)."]}}